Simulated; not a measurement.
{"formula": "Ni5SiS2", "space_group": "I4/mmm", "property": "relaxed structure and formation energy", "method": {"name": "r²SCAN+rVV10", "program": "dft", "known_error": "On layered crystals in our tests, it missed measured formation enthalpies by 0.08 eV per atom and volumes by 1.9% on average. Its competing phases and elements may have used any of our builds. Put on one zero, their energies agreed within 0.13 meV per atom in nine of ten, but about one magnetic run in fifty ended in another state."}, "notes": ["A learned potential took the relaxation's first steps, and DFT finished it. No distortion of lower symmetry was looked for, except any that an order of spins or orbitals brings, so the crystal may be unstable against one.", "The hull is built from a list of measured and predicted phases of these elements, in the same method. Most of those were relaxed by a learned potential and then loosely by DFT, which in a few left the potential's cell as it was.", "In our tests the cohesive energies of 22 transition metals missed by 0.4 eV per atom on average, and a compound carries its elements' errors in proportion.", "The states at the Fermi level are averaged over about 0.1 eV.", "A label such as Ni1 counts that element's sites, in the structure's order.", "Our list of phases has no other structure of this formula, so none was compared."], "caution": "Some of these results are doubtful; see the notes after them.", "structure": {"cell": {"a": 3.501, "c": 17.006}, "sites": [["Ni", "2a", 0, 0, 0], ["Ni", "8g", 0, 0.5, 0.1002], ["Si", "2b", 0, 0, 0.5], ["S", "4e", 0, 0, 0.1779]], "relaxed_in": "r²SCAN+rVV10", "before_relaxation": {"source": "a guess, made by putting other elements into a known structure and scaling its cell", "space_group": "I4/mmm", "cell": {"a": 3.5, "c": 17.779}, "sites": [["Ni", "2a", 0, 0, 0], ["Ni", "8g", 0, 0.5, 0.0946], ["Si", "2b", 0, 0, 0.5], ["S", "4e", 0, 0, 0.1741]]}}, "values": {"formation_energy_eV_per_atom": -0.475, "energy_above_hull_meV_per_atom": 7, "cohesive_energy_eV_per_atom": 4.91, "band_gap_eV": 0.0, "states_at_fermi_level_per_eV_per_atom": 0.4, "unenhanced_sommerfeld_coefficient_mJ_per_K2_per_mol_of_atoms": 0.94, "density_g_per_cm3": 6.14, "volume_Å3_per_atom": 13.03, "magnetic_order": "antiferromagnetic", "kind_of_order_is_decided_in_this_method": false, "net_moment_μB_per_formula_unit": 0.0, "dimensions_of_bonding": 2, "is_polar": false, "nearest_neighbours_Å": {"Ni–S": 2.19, "Ni–Ni": 2.44, "Ni–Si": 2.44}, "neighbours": {"Ni1": "8 Ni at 2.44 Å and 4 Si at 2.48 Å [cuboctahedron]", "Ni2": "2 S at 2.19 Å (106° apart), 6 Ni (2 at 2.44 and 4 at 2.48 Å) and 2 Si at 2.44 Å", "Si": "12 Ni (8 at 2.44 and 4 at 2.48 Å) [cuboctahedron]", "S": "4 Ni at 2.19 Å"}, "shortest_distances_of_other_pairs_Å": {"Si–Si": 3.5}, "lowest_mixture_of_other_formulas": [{"formula": "Ni3S2", "space_group": "R32", "share_of_atoms": 0.625, "formation_energy_eV_per_atom": -0.445, "structure_is_from": "the Materials Project"}, {"formula": "Ni2Si", "space_group": "Pnma", "share_of_atoms": 0.375, "formation_energy_eV_per_atom": -0.542, "structure_is_from": "the Materials Project"}], "energy_above_that_mixture_meV_per_atom": 7}, "notes_on_the_results": {"notes": ["The strongest bonds, judged by their lengths, form layers, and the shortest contact between those is S–S at 3.48 Å.", "The formation energy is relative to ferromagnetic fcc Ni, diamond Si and orthorhombic S₈.", "The magnetic order is undecided, since the lowest states are too close to rank with confidence. DFT often gives a metal weak moments that the real one lacks, so this one's may not be real."]}, "run_times": {"relaxation_and_ground_state": ["The learned potential PET-OMat, first guess at the structure, which DFT may not use (8 atoms): 8 s on 4 vCPUs (Intel Xeon).", "r²SCAN+rVV10 single point, 11 runs: from 7 s (8 atoms, 288 k-points, light settings) to 28 s (16 atoms, 144 k-points, spin-polarised, light settings) on 4 vCPUs (AMD EPYC), summing to 3.1 min.", "r²SCAN+rVV10 single point, 4 runs (16 atoms, 144 k-points, spin-polarised, light settings): 8 to 18 s each on 16 vCPUs (AMD EPYC), summing to 47 s.", "r²SCAN+rVV10 relaxation, 4 runs (8 atoms, spin-polarised): from 17 s (512 k-points, 6 steps) to 20 s (800 k-points, 6 steps) on 16 vCPUs (AMD EPYC), summing to 72 s.", "r²SCAN+rVV10 single point with band energies (8 atoms, 800 k-points, bands at 198 k-points, spin-polarised): 18 s on 16 vCPUs (AMD EPYC).", "Together these used 50 vCPU-minutes."]}}